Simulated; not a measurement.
{"series": "C between the atoms in Al2O3, at each charge, as a scatterer of heat", "what_changes": "the charge", "about": "These values are gathered from the members' own records, and the series may have further members that aren't given here. A pair of members is compared in the methods that have both. The methods disagree on it if two put it in opposite orders, each by more than any stated margin, and it's otherwise too close to tell if one is within that margin. Signs are counted likewise. A percentage is null where the mean size is within the margin. Agreement between methods doesn't show that they're right.", "quantities": [{"quantity": "the thermal resistivity that 1e20 defects per cm³ add at 300 K, in m K/kW", "methods_and_checks": ["Each value is from VASP's force constants in that method, our T-matrix for one defect, and phono3py's Boltzmann equation, with our own sum over the three lowest branches. HSE06 and PBEsol take part of their force constants from r²SCAN, so the three aren't independent. Scattering by free carriers is left out, and for dopants that give them the measured added resistivity is typically four times r²SCAN's. For other impurities r²SCAN's is typically off by a factor of 1.6, either way. Both missed our pass mark of 1.5. Defects nearly always lower the conductivity, so the tally of signs says little here."], "members": [{"member": "a charge of +4", "r²SCAN": 9.87, "HSE06": 10.1, "PBEsol": 10.7}, {"member": "a charge of −2", "r²SCAN": 10.9, "HSE06": 11.2}], "agreement": {"all methods": {"on_each_member's_sign": {"agree": 2, "disagree": 0}, "on_each_pair's_order": {"agree": 1, "disagree": 0}}, "HSE06 against r²SCAN": {"on_each_member's_sign": {"agree": 2, "disagree": 0}, "on_each_pair's_order": {"agree": 1, "disagree": 0}, "mean_difference": 0.265, "mean_absolute_difference_as_percent_of_the_mean_size": 2.6, "mean_absolute_difference_in_changes_between_members_as_percent_of_their_mean_size": 6.8}}}, {"quantity": "the fall in the conductivity, as a mean over directions, at 300 K with 1e20 defects per cm³, in per cent", "methods_and_checks": ["Each value is from VASP's force constants in that method, our T-matrix for one defect, and phono3py's Boltzmann equation, with our own sum over the three lowest branches. HSE06 and PBEsol take part of their force constants from r²SCAN, so the three aren't independent. Scattering by free carriers is left out, and for dopants that give them the measured added resistivity is typically four times r²SCAN's. For other impurities r²SCAN's is typically off by a factor of 1.6, either way. Both missed our pass mark of 1.5. Defects nearly always lower the conductivity, so the tally of signs says little here."], "members": [{"member": "a charge of +4", "r²SCAN": 27.7, "HSE06": 27.0, "PBEsol": 27.8}, {"member": "a charge of −2", "r²SCAN": 29.7, "HSE06": 29.2}], "agreement": {"margin": 1.0, "all methods": {"on_each_member's_sign": {"agree": 2, "disagree": 0}, "on_each_pair's_order": {"agree": 1, "disagree": 0}}, "HSE06 against r²SCAN": {"on_each_member's_sign": {"agree": 2, "disagree": 0}, "on_each_pair's_order": {"agree": 1, "disagree": 0}, "mean_difference": -0.6, "mean_absolute_difference_as_percent_of_the_mean_size": 2.1, "mean_absolute_difference_in_changes_between_members_as_percent_of_their_mean_size": 10.0}}}]}